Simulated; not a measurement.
{"formula": "Tl2Cd2(SO4)3", "space_group": "P2_13", "property": "relaxed structure and ground state", "method": {"name": "r²SCAN", "program": "VASP 6.6.1", "in_general": "The crystal is relaxed with density functional theory in VASP, a plane-wave PAW code, using r²SCAN, a meta-GGA functional, with spin. DFT starts from a learned potential's guess (PET-MAD or PET-OMat) where that lies near the starting structure, and from the starting structure too where the guess goes far. A few collinear magnetic orders are tried wherever a moment survives, and the relaxation keeps the starting symmetry unless such an order lowers it. All this is at 0 K, for perfectly ordered crystals, without zero-point energy, spin–orbit coupling, a Hubbard U or long-range dispersion forces. VASP gives the energies, forces and stresses, and our own optimiser moves the atoms and the cell, with the stress corrected for the finite cutoff.", "caveats": ["Spin–orbit coupling, which is left out, may narrow this gap. In our tests on 202 insulators with thallium, pooled over methods from PBE and r²SCAN to hybrids and G₀W₀, it took 0.15 eV off the gap in the median, and up to 1.0."]}, "structure": {"cell": {"a": 10.397}, "sites": [["Tl", "4a", 0.054, 0.054, 0.054], ["Tl", "4a", 0.8186, 0.8186, 0.8186], ["Cd", "4a", 0.3315, 0.3315, 0.3315], ["Cd", "4a", 0.5863, 0.5863, 0.5863], ["S", "12b", 0.0134, 0.2258, 0.376], ["O", "12b", 0.0059, 0.5925, 0.1718], ["O", "12b", 0.0089, 0.0673, 0.7487], ["O", "12b", 0.0268, 0.817, 0.2245], ["O", "12b", 0.0883, 0.8508, 0.7456]], "relaxed_in": "r²SCAN", "starting_structure": "a measured one from the Crystallography Open Database", "before_relaxation": {"space_group": "P2_13", "cell": {"a": 10.421}, "sites": [["Tl", "4a", 0.0518, 0.0518, 0.0518], ["Tl", "4a", 0.8175, 0.8175, 0.8175], ["Cd", "4a", 0.3322, 0.3322, 0.3322], ["Cd", "4a", 0.5896, 0.5896, 0.5896], ["S", "12b", 0.0141, 0.2222, 0.3758], ["O", "12b", 0.0001, 0.5958, 0.1732], ["O", "12b", 0.0121, 0.061, 0.741], ["O", "12b", 0.038, 0.8161, 0.218], ["O", "12b", 0.0981, 0.8553, 0.747]]}}, "values": {"volume_Å3_per_atom": 14.79, "density_g_per_cm3": 5.45, "formation_energy_eV_per_atom": -1.481, "cohesive_energy_eV_per_atom": 4.05, "band_gap_eV": 4.99, "least_direct_gap_eV": 5.09, "magnetic_order": "none"}, "measured": ["Measured at 295 K: a = 10.421 Å (Guelylah et al., Acta Crystallographica C, 1996; COD 2005699). The relaxed volume is 0.7% smaller. In the measured cell, the relaxed fractional coordinates put every atom within 0.14 Å of its measured place."], "notes_on_the_results": {"notes": ["Relaxed Tl₂Cd₂(SO₄)₃: space group P2_13, 76 atoms in the primitive cell, 14.79 Å³ per atom, 5.45 g/cm³", "Neighbours: Tl1 has 9 O (3 at 2.95, 3 at 3.05 and 3 at 3.21 Å) [3 more O at 3.67 Å]. Tl2 has 15 O at 2.92 to 3.38 Å. Cd1 and Cd2 have 6 O at 2.25 to 2.29 Å [CdO₆ octahedron, angles 81 to 98°]. S has 4 O (2 at 1.47, 1 at 1.48 and 1 at 1.49 Å). O1 has 1 S at 1.49 Å, 1 Cd at 2.27 Å (S–O–Cd 125°) and 2 Tl at 2.95 and 3.38 Å. O2 has 1 S at 1.48 Å, 1 Cd at 2.28 Å (S–O–Cd 149°) and 3 Tl (1 at 3.21, 1 at 3.25 and 1 at 3.34 Å). O3 has 1 S at 1.47 Å, 1 Cd at 2.29 Å (S–O–Cd 165°) and 2 Tl at 3.05 and 3.37 Å. O4 has 1 S at 1.47 Å, 1 Cd at 2.25 Å (S–O–Cd 140°) and 1 Tl at 2.92 Å. The shortest Tl–S distance is 3.53 Å and Tl–Cd 3.96 Å.", "Formation energy: −1.481 eV per atom, from hcp Tl (space group P6_3/mmc), hcp Cd (space group P6_3/mmc), orthorhombic S₈ (space group Fddd) and O₂ molecules.", "Magnetism: no moments survive from a start with parallel spins.", "Band gap (r²SCAN): 4.99 eV, indirect, from a point near k = (0.11, 0.11, 0.11) to R. The least direct gap is 5.09 eV, at a point near k = (0.44, 0.44, 0.44). Spin–orbit coupling, which is left out, may narrow this gap. In our tests on 202 insulators with thallium, pooled over methods from PBE and r²SCAN to hybrids and G₀W₀, it took 0.15 eV off the gap in the median, and up to 1.0. Here k is in the reciprocal axes of the conventional cell."]}, "run_times": {"this_calculation": ["The learned potential PET-MAD, first guess at the structure, which DFT may not use (76 atoms): 19 s on 4 vCPUs (AMD EPYC).", "VASP, r²SCAN single point (76 atoms, 4 k-points, spin-polarised, light settings): 44 min on 4 vCPUs (AMD EPYC).", "The learned potential PET-OMat, finite-difference Hessian to precondition DFT's relaxation, 2 runs (76 atoms): 15 s each on 4 vCPUs (AMD EPYC).", "VASP, r²SCAN relaxation, 2 runs (76 atoms, 4 steps): 43 min (4 k-points) and 61 min (3×3×3 k-mesh) on 16 vCPUs (AMD EPYC).", "VASP, r²SCAN single point with band energies (76 atoms, 3×3×3 k-mesh, bands at 29 k-points): 89 min on 16 vCPUs (AMD EPYC).", "Together these used 54 vCPU-hours."]}}